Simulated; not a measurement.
{"formula": "MgCdSe2", "space_group": "P-4m2", "property": "point defect", "of": {"defect": "Al on Mg's site"}, "method": {"name": "r²SCAN+rVV10 supercell at one k-point, searched from several starting structures in PBEsol, corrected for its size, and set against HSE06's band edges", "program": "VASP 6.6.1, with our DFT code for the band edges and the permittivity, and pydefect 0.10.1 for the correction", "known_error": "Twenty donors' levels were 0.15 eV from measured ones on average, but the seven deeper than 0.1 eV were 0.4 off and the worst 1.4; formation energies were 0.5 eV off for Schottky and Frenkel pairs, nearly all in halides, and a like calculation of neutral oxygen vacancies was 0.8 eV off."}, "notes": ["Charges from +1 to −1 were calculated, in a supercell of 48 atoms whose images lie 11.3 Å apart. There, at one k-point, VASP relaxed seven defect structures with PBEsol, and then, with r²SCAN+rVV10, the best at each charge that the defect held. A relaxation stops, often at its first step in the second functional, once it is predicted to gain under 4 meV more in the first or 8 meV in the second, and that gain is counted. One that runs out of steps may have up to 50 meV left. The size correction (after Kumagai and Oba) uses a static permittivity of 7.9 to 8.1 by axis.", "A DX centre isn't ruled out, since the search has missed that deep state of charge −1 in other such donors. Only the nearest neighbours are listed, so longer bonds may be left out. HSE06 often makes so wide a gap too narrow, by a few tenths of an eV or, in the widest, by over 2 eV, so levels may lie further from one edge or both than is given, and one just inside the true gap may be missed. The edges' error also passes into the formation energies of charged states, and of those with a shallow or localised carrier.", "The remaining notes are on the crystal's structure and ground state.", "The gap in r²SCAN+rVV10 is typically 20 to 30% too narrow, by our tests."], "values": {"host_band_gap_eV": 2.49, "stable_charges": [1, 0], "transition_levels": [{"charges": "+1/0", "above_valence_band_eV": 2.46, "below_conduction_band_eV": 0.04, "kind": "shallow donor"}], "formation_energy_with_fermi_level_at_valence_band_top_eV": {"+1": -1.73, "0": 0.73}, "formation_energy_with_fermi_level_in_mid_gap_eV": -0.48, "growth_for_these_energies": {"favours_the_defect": "most", "chemical_potentials_from_elements_at_0_K_eV": {"Al": -0.44, "Mg": -1.49}, "in_equilibrium_with": ["the phases into which the crystal would decompose, in its place", "elemental Cd", "solid CdAl₂Se₄ from the Materials Project"]}}, "structure": {"cell": {"a": 4.259, "c": 5.991}, "sites": [["Mg", "1a", 0, 0, 0], ["Cd", "1c", 0.5, 0.5, 0.5], ["Se", "2g", 0, 0.5, 0.2388]], "relaxed_in": "r²SCAN+rVV10", "starting_structure": "a calculated one, made by putting other elements into a structure from the Materials Project or the Crystallography Open Database and relaxing it with the learned potential PET-OMat"}, "ground_state": {"method": "r²SCAN+rVV10", "program": "our DFT code", "energy_above_hull_meV_per_atom": 14, "magnetic_order": "none"}, "notes_on_the_results": {"notes": ["Aligned by the mean electrostatic potential, HSE06's valence-band top lies 0.30 eV below r²SCAN+rVV10's, and its conduction-band bottom 0.17 eV above r²SCAN+rVV10's, whose gap is 2.02 eV with the supercell's settings. Unless it is said below, a deep level stays put while those edges move, so its depth changes by that edge's shift.", "The level (+1/0) is shallow: no deeper state of its electron was found by a search that began in PBEsol, and a hydrogen-like model with a calculated band mass of 0.18 free-electron masses binds it by roughly 0.037 eV.", "At a charge of +1, it has 4 Se at 2.42 Å, where Mg had 4 Se at 2.57 Å.", "These energies put the crystal 14 meV per atom above its competing phases, which is within the functional's error, so the chemical potentials are those at which those phases coexist.", "With the Fermi level less than 1.73 eV above the valence-band top its energy is below zero, so it would form until it had pushed the Fermi level back."]}, "run_times": {"this_property": ["Our DFT code, r²SCAN single point, 2 runs (4 atoms): 3 s (96 k-points) and 7 s (360 k-points) on 4 vCPUs (Intel Xeon).", "Our DFT code, r²SCAN single point with band energies, 3 runs (4 atoms): from 4 s (96 k-points, bands at 3 k-points) to 7 s (96 k-points, bands at 78 k-points) on 4 vCPUs (Intel Xeon), summing to 16 s.", "Our DFT code, HSE06 single point (4 atoms, 108 k-points): 14 s on 16 vCPUs (Intel Xeon).", "Our DFT code, r²SCAN DFPT Γ-point phonons, permittivity and Born charges with their ground state (4 atoms, 150 k-points, 600-point k-mesh for the field's response in a reduced basis): 3.1 min on 4 vCPUs (Intel Xeon).", "pydefect, finite-size charge corrections, 6 runs: 2 s each on 4 vCPUs (AMD EPYC), summing to 12 s.", "Its runs, timed or not, include those on the perfect crystal, and any on an element, but not those behind its hull of competing phases."]}}